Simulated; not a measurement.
{"formula": "K5HF4", "space_group": "C2/m", "property": "relaxed structure and formation energy", "method": {"name": "r²SCAN", "program": "dft", "known_error": "On oxides and halides in our tests, it missed measured formation enthalpies by 0.07 eV per atom and volumes by 1% on average. Its competing phases and elements may have used any of our builds. Put on one zero, their energies agreed within 0.13 meV per atom in nine of ten, but about one magnetic run in fifty ended in another state."}, "notes": ["A learned potential took the relaxation's first steps, and DFT finished it. No distortion of lower symmetry was looked for, except any that an order of spins or orbitals brings, so the crystal may be unstable against one.", "The hull is built from a list of measured and predicted phases of these elements, in the same method. Most of those were relaxed by a learned potential and then loosely by DFT, which in a few left the potential's cell as it was.", "A label such as K1 counts that element's sites, in the structure's order.", "The formation energy is relative to bcc K, H₂ molecules and F₂ molecules.", "The gap in r²SCAN is typically 20 to 30% too narrow, by our tests."], "values": {"formation_energy_eV_per_atom": -2.398, "energy_above_hull_meV_per_atom": 3, "cohesive_energy_eV_per_atom": 3.41, "band_gap_eV": 4.59, "gap_is_direct": false, "least_direct_gap_eV": 5.08, "density_g_per_cm3": 2.34, "volume_Å3_per_atom": 19.35, "magnetic_order": "none", "dimensions_of_bonding": 3, "is_polar": false, "nearest_neighbours_Å": {"K–F": 2.65, "K–H": 2.72}, "neighbours": {"K1": "6 F at 2.67 Å [KF₆ octahedron]", "K2": "5 F (1 at 2.65, 2 at 2.68 and 2 at 2.69 Å) and 1 H at 2.72 Å [KF₅H octahedron]", "K3": "4 F (2 at 2.65, 1 at 2.68 and 1 at 2.70 Å) and 2 H at 2.74 Å [KF₄H₂ octahedron]", "H": "6 K (2 at 2.72 and 4 at 2.74 Å)", "F1": "6 K at 2.65 to 2.70 Å", "F2": "6 K at 2.65 to 2.69 Å"}, "shortest_distances_of_other_pairs_Å": {"K–K": 3.72}, "lowest_mixture_of_other_formulas": [{"formula": "KF", "space_group": "Fm-3m", "share_of_atoms": 0.8, "formation_energy_eV_per_atom": -2.929, "structure_is_from": "the Materials Project"}, {"formula": "KH", "space_group": "Fm-3m", "share_of_atoms": 0.2, "formation_energy_eV_per_atom": -0.292, "structure_is_from": "the Materials Project"}], "energy_above_that_mixture_meV_per_atom": 3}, "structure": {"cell": {"a": 12.589, "b": 3.798, "c": 9.299, "beta": 119.52}, "sites": [["K", "2a", 0, 0, 0], ["K", "4i", 0.2017, 0, 0.8053], ["K", "4i", 0.3959, 0, 0.6046], ["H", "2c", 0, 0, 0.5], ["F", "4i", 0.201, 0, 0.2973], ["F", "4i", 0.4013, 0, 0.0992]], "relaxed_in": "r²SCAN", "before_relaxation": {"source": "a calculated one from the Alexandria database", "space_group": "C2/m", "cell": {"a": 12.81, "b": 3.856, "c": 9.465, "beta": 119.57}, "sites": [["K", "2a", 0, 0, 0], ["K", "4i", 0.201, 0, 0.8034], ["K", "4i", 0.397, 0, 0.6035], ["H", "2c", 0, 0, 0.5], ["F", "4i", 0.2007, 0, 0.2985], ["F", "4i", 0.4008, 0, 0.099]]}}, "notes_on_the_results": {"notes": ["Another structure of this formula, one from OQMD in space group R-3m, is level with the crystal, and has nearly the same volume.", "No moments survive from a start with parallel spins.", "The band gap is indirect, from the zone-boundary point k = (0.5, 0.5, −0.5) to the zone-boundary point k = (0, 0, 0.5). The least direct gap lies at the zone-boundary point k = (0, 0, 0.5). Here k is in the reciprocal axes of the conventional cell."]}, "run_times": {"relaxation_and_ground_state": ["The learned potential PET-MAD, first guess at the structure, which DFT may not use (10 atoms): 13 s on 4 vCPUs (Intel Xeon).", "r²SCAN single point, 2 runs (10 atoms): 12 s (200 k-points) and 16 s (48 k-points, spin-polarised) on 4 vCPUs (Intel Xeon).", "r²SCAN relaxation (10 atoms, 48 k-points, 4 steps): 10 s on 4 vCPUs (Intel Xeon).", "r²SCAN single point with band energies, 2 runs (10 atoms, 48 k-points): 9 s (bands at 25 k-points) and 22 s (bands at 107 k-points) on 4 vCPUs (Intel Xeon).", "Together these used 5.5 vCPU-minutes."]}}